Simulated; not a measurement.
{"formula": "Pr4O4Se3", "space_group": "Amm2", "property": "electric field gradients and quadrupole couplings", "method": {"name": "r²SCAN", "program": "our DFT code", "known_error": "In our tests on 74 crystals, 83 quadrupole couplings of various elements lay typically 10% from the measured ones, and within 25% four times in five, though small ones can be far off."}, "notes": ["The gradients are for atoms at rest. Vzz is the tensor's principal value of largest size. A coupling is the size of eQVzz/h, for the isotope's tabulated quadrupole moment Q (Stone, IAEA, INDC(NDS)-0833, 2021). A site's number counts its element's sites in the structure's order.", "Any hyperfine field from the 4f moments of Pr is left out.", "The remaining notes are on the crystal's structure and ground state.", "Pr is calculated as trivalent, with its 4f electrons held in the core, so their moment and levels are left out. Its PAW file is pslibrary's, regenerated with an added f projector that was set by agreement with VASP.", "Pr's filled 4f level can really lie above the anions' bands, and narrow the gap greatly.", "The gap in r²SCAN is typically 20 to 30% too narrow, by our tests."], "structure": {"cell": {"a": 8.551, "b": 4.058, "c": 13.087}, "sites": [["Pr", "2a", 0, 0, 0], ["Pr", "2b", 0.5, 0, 0.0171], ["Pr", "4c", 0.2366, 0, 0.6838], ["O", "2a", 0, 0, 0.5878], ["O", "2b", 0.5, 0, 0.6154], ["O", "4c", 0.2438, 0, 0.0878], ["Se", "2a", 0, 0, 0.3116], ["Se", "4c", 0.3549, 0, 0.3556]], "relaxed_in": "r²SCAN", "starting_structure": "a measured one from the Crystallography Open Database"}, "values": {"sites": {"Pr1": {"Vzz_1e21_V_per_m2": null}, "Pr2": {"Vzz_1e21_V_per_m2": null}, "Pr3": {"Vzz_1e21_V_per_m2": null}, "O1": {"Vzz_1e21_V_per_m2": -1.09, "asymmetry": 0.05, "Vzz_axis": "along b", "isotope": "17O", "quadrupole_coupling_size_MHz": 0.677, "highest_NQR_line_MHz": 0.203}, "O2": {"Vzz_1e21_V_per_m2": 0.54, "asymmetry": 0.3, "Vzz_axis": "along c", "isotope": "17O", "quadrupole_coupling_size_MHz": 0.334, "highest_NQR_line_MHz": 0.099}, "O3": {"Vzz_1e21_V_per_m2": 0.45, "asymmetry": 0.57, "Vzz_axis": "at 47° to its shortest bond (to Pr)", "isotope": "17O", "quadrupole_coupling_size_MHz": 0.278, "highest_NQR_line_MHz": 0.079}, "Se1": {"Vzz_1e21_V_per_m2": 9.73, "asymmetry": 0.55}, "Se2": {"Vzz_1e21_V_per_m2": 49.9, "asymmetry": 0.03}}}, "ground_state": {"method": "r²SCAN", "program": "our DFT code", "energy_above_hull_meV_per_atom": 0, "magnetic_order_without_4f_moments": "none"}, "notes_on_the_results": {"notes": ["In 10²¹ V/m², Vzz comes out as −12.0 (asymmetry 0.28) at Pr1, +11.9 (asymmetry 0.72) at Pr2 and +9.79 (asymmetry 0.05) at Pr3. That isn't given as a value, since the 4f electrons are frozen as a round shell, which leaves out their own gradient.", "By Löwdin's projections, O1's p orbital along the axis of Vzz holds 1.66 electrons, and the two across it 1.66 each on average; O2's p orbital along the axis of Vzz holds 1.67 electrons, and the two across it 1.66 each on average; O3's p orbital along the axis of Vzz holds 1.67 electrons, and the two across it 1.65 each on average. These counts move charge from anions to cations, so they compare only between sites with like neighbours, and to about 0.03 electron. In our tests an imbalance of under 0.2 electron followed the gradient poorly."]}, "run_times": {"this_property": ["Our DFT code, r²SCAN single point with electric field gradients (11 atoms, 162 k-points): 19 s on 4 vCPUs (AMD EPYC).", "Our DFT code, r²SCAN single point (11 atoms, 162 k-points): 32 s on 4 vCPUs (AMD EPYC).", "Together these used 3.4 vCPU-minutes."]}}